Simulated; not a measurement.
{"formula": "VCr3Al", "space_group": "Cm", "property": "magnetocrystalline anisotropy and orbital moments", "method": {"name": "r²SCAN with spin–orbit coupling, in the projected form, by second variation, summed by tetrahedra, without the spins' canting", "program": "dft", "known_error": "On 20 ferromagnetic metals in our tests, given their measured structures and orders, it had the measured easy direction for 16 and the anisotropy constant within a factor of two for 10, but another order can reverse its sign. r²SCAN has no unique form for spins that can tilt. On 60 random magnets with small cells, in the DFT code but with smearing, older PAW data and coarser k-meshes, the spin–orbit part in its multicollinear form, which we trust less, differed from the projected form's by a median of 21%, and had the other sign for 6."}, "notes": ["The anisotropy is for 0 K, and includes the dipolar energy. We haven't tested the orbital moments against measurements.", "The remaining notes are on the crystal's structure and ground state.", "r²SCAN puts the magnetic metals Cr, Fe and Co too low in energy beside many of their compounds, so one that has been made can seem unstable, most of all where that element is among its competing phases.", "r²SCAN can give a metal moments that are too large, or that the real one lacks, and can choose the wrong order."], "values": {"anisotropy_constant_MJ_per_m3": 0.023, "anisotropy_energy_meV_per_magnetic_atom": 0.0024, "easy_axis": "[0.11 0 1]", "hard_axis": "[1 0 0.88]", "direction_is_clear_of_the_k_point_error": true, "orbital_moments_μB": {"spins along [0.11 0 1]": {"V": -0.021, "Cr1": -0.01, "Cr2": -0.011, "Cr3": -0.01}, "spins along b": {"V": -0.02, "Cr1": -0.011, "Cr2": -0.012, "Cr3": -0.012}}}, "structure": {"cell": {"a": 9.493, "b": 2.999, "c": 6.646, "beta": 134.78}, "sites": [["V", "2a", 0, 0, 0], ["Cr", "2a", 0.195, 0, 0.7763], ["Cr", "2a", 0.4158, 0, 0.6196], ["Cr", "2a", 0.6152, 0, 0.3987], ["Al", "2a", 0.8106, 0, 0.2006]], "relaxed_in": "r²SCAN", "starting_structure": "a calculated one from the Alexandria database"}, "ground_state": {"method": "r²SCAN", "program": "dft", "energy_above_hull_meV_per_atom": 58, "magnetic_order": "antiferromagnetic"}, "notes_on_the_results": {"notes": ["In the calculated order, spins are opposed in all of the Cr3–V pairs at 2.53 Å and in all of the Cr2–V pairs at 2.54 Å. An element's sites are numbered as they come in the structure. The real crystal's pattern can be another.", "Spin–orbit coupling is added to the collinear state by second variation. In r²SCAN the spin moments within atomic spheres are V ±1.51, Cr1 ±2.43, Cr2 ±2.36, Cr3 ±2.29, Al ±0.05 μB. The magnetic atoms are taken to be those of V, Cr1, Cr2 and Cr3.", "The easiest direction is [0.11 0 1]. Spins along b cost 0.0024 meV per magnetic atom more, and along [1 0 0.88], the hardest, 0.0207. The barrier between the first two is K = 0.0226 MJ/m³, to within about 0.0092 from the k-points and how they are summed.", "In meV per magnetic atom, the energy along b less that along [0.11 0 1] is made of +0.0051 from spin–orbit coupling in second variation with smearing, +0.0005 from removing the smearing and −0.0032 from the dipolar fields between the atoms (without a sample's shape). Half the change in each element's spin–orbit energy is V +0.0049, Cr +0.0001, Al +0.0003. That splits what two elements cause together equally between them, and would add up to the first part if second order were exact.", "Orbital moments are means over a site's atoms, projected on orthogonalised (Löwdin) atomic orbitals, in second variation, and positive where parallel to the atom's spin.", "The dipolar part is summed over the spin density of the run without spin–orbit coupling. It leaves out each atom's field on itself, taking an atom to be all the points that lie nearest to it. With touching spheres as the atoms, it would be −0.0030 meV per magnetic atom, in place of −0.0032.", "In its projected form, r²SCAN sees the spin density only along the direction that is being tested, so a tilt of the spins away from that direction has no exchange field. Symmetry lets the spins cant when they lie along some of these directions. The projected form leaves out the energy of that canting, which can exceed the whole anisotropy, and reverse its sign.", "The finest k-mesh has 2,560 points. The directions' energies are summed on it by tetrahedra, which have no smearing but converge more slowly with the k-mesh. The density, the spin and orbital moments and the elements' shares have a Gaussian smearing of 0.1 eV. The PAW data and the cutoff, of 528 eV, are the defaults of the DFT code."]}, "run_times": {"this_property": ["r²SCAN single point (10 atoms, 320 k-points, spin-polarised): 35 s on 4 vCPUs (Intel Xeon).", "NumPy and SciPy, dipolar sum over the spin density: 4 s on 4 vCPUs (Intel Xeon).", "r²SCAN single point with force-theorem magnetic anisotropy, continued from the converged state (10 atoms, 320 k-points, 2,560-point k-mesh for the non-self-consistent bands, spin-polarised): 10 min on 4 vCPUs (Intel Xeon).", "Together these used 44 vCPU-minutes."]}}